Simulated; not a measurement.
{"material": "amorphous SiO₂/largely crystalline HfO₂ with an oxide layer of 75% Ba and 25% Ti", "family": "dipole layers between amorphous silica and largely crystalline hafnia", "design": {"dopant": "Ba", "codopant": "Ti", "share": 25}, "added_cations_1e14_per_cm2": {"Ba": 5.44, "Ti": 1.81}, "method": "Learned potentials made this structure. NEP89 quenched the two films, and PET-MAD relaxed them, and then, with every mass set to 25 u, melted the middle of the stack at 5000 K, held it at 3200 K for 4.5 ps, cooled it to 1400 K in 9 ps and then to 100 K, and relaxed it. r²SCAN at 500 eV (PAW, Γ point, dipole correction) then relaxed it for up to 12 steps, towards 0.12 eV/Å. Atoms tagged 0 stayed where the potentials put them, and those tagged 2 moved as one body. The undoped stacks' and crystalline oxides' values were calculated beforehand in the DFT code, with the same PAW files. A threshold shift is the vacuum step of a blank, which is the same stack with a layer of HfO₂, less this stack's.", "check_against_measurements": "This method missed its check: for six elements, differences between mean shifts were 0.32 V off, where 0.25 was allowed and predicting no change gives 0.44. That supports a large change's direction, and not its size. The other quantities are unchecked. No measured shift was compared for Ba. Measured with Ti alone, in other stacks: about +0.25 V for 1 nm of its oxide (Maeng et al., Applied Physics Letters 96, 082905, 2010).", "limits": "There is no silicon channel, gate metal or fixed charge, and the layer was put at the interface by hand. The potentials have no explicit long-range electrostatics. PET-MAD's energies favour large dipoles more than r²SCAN's do, so it probably exaggerates differences between layers. The slab's free faces can set its gap. The melt's height is fixed by an assumed volume for each oxide, which the added thickness mostly repeats.", "note": "This is one small glass. Its step scatters from glass to glass by 0.6 to 1.2 V, depending on the layer, so only the mean of many is a prediction. A state's shares are as the DFT code divides it among the atoms, and another division would give other shares.", "zero_of_the_shifts": "The blank only adds HfO₂ to HfO₂, which should shift nothing, yet its vacuum step lies 0.26 ± 0.05 V from that of the stack with no layer, for an unknown cause. So the zero of these shifts is unsure by about that much, and those from the blank were mostly more negative than the measured ones.", "threshold_shift_of_all_cells_V": {"mean": -1.033, "standard_error": 0.081, "cells": 127, "mean_from_the_stack_with_no_layer": -0.768}, "r2SCAN": {"vacuum_step_hafnia_less_silica_eV": -1.258, "slab_gap_eV": 3.135, "highest_filled_state_shares": {"O": 0.94, "Si": 0.04, "Hf": 0.0, "Ba": 0.02, "Ti": 0.0}, "lowest_empty_state_shares": {"O": 0.2, "Si": 0.0, "Hf": 0.04, "Ba": 0.0, "Ti": 0.76}, "threshold_shift_V": -0.533, "largest_force_left_eV_per_angstrom": 0.544, "dopants": {"Ba": {"effective_coordination_number": 5.51, "oxygen_bond_angstrom": 2.691, "share_of_its_oxygens_on_Si": 0.55, "share_of_its_oxygens_on_Hf": 0.48}, "Ti": {"effective_coordination_number": 5.03, "oxygen_bond_angstrom": 1.943, "share_of_its_oxygens_on_Si": 0.0, "share_of_its_oxygens_on_Hf": 0.9}}, "Si_O_Si_bridges": 43, "oxygens_on_one_Si": 10, "O_O_bonds": 0}, "structure_from_the_learned_potentials": {"cell_angstrom": [10.5, 10.5, 30.0], "elements": "O O Si O Si O Si O O O O Si O Si O O Si O O O O O O Si O O O O Si O O O Si Si Si O O Si O O Si O Si O O Si Si O O Si O Si Si O Si Si O O O O O O O O O O O Si O O Si Si Hf O O Hf O Hf Hf O O O O O O Hf O Hf O O O O O Hf Hf O Hf Hf O O Hf Hf O O Hf Hf Hf O O Hf O Hf O O O O O O Hf Hf O O O Hf O Hf O O O O O O O O O O O O Hf O O O Hf Hf O Ba O Ti O Ba O O Ti Ba O O Ba O O Ba O Ba", "tags": "111000110001001010101111110011110111101001001100010100001011100110110101222222112212222211212222122111211211212111222212121211211121111121121121111111111111111111", "positions_angstrom": [[6.439, 2.848, 10.702], [2.501, 5.795, 10.324], [1.547, 6.869, 11.096], [10.055, 2.446, 9.231], [4.059, 4.326, 6.281], [10.076, 6.903, 8.073], [5.908, 5.46, 14.17], [9.077, 0.776, 13.139], [9.13, 8.247, 6.194], [6.52, 6.773, 8.036], [8.006, 0.011, 6.126], [6.523, 6.562, 11.507], [5.602, 4.932, 6.215], [1.937, 6.441, 5.973], [3.093, 9.711, 10.422], [5.473, 0.71, 6.864], [4.215, 3.944, 16.058], [7.048, 4.171, 8.268], [5.225, 2.768, 16.409], [9.766, 10.467, 7.979], [8.933, 0.562, 10.493], [5.881, 7.628, 10.415], [7.163, 9.765, 11.897], [3.1, 0.71, 9.731], [4.71, 4.536, 9.84], [10.447, 6.516, 11.499], [3.003, 5.303, 5.435], [2.064, 6.485, 7.598], [8.692, 10.338, 11.91], [4.01, 3.124, 12.129], [1.974, 3.566, 9.382], [4.489, 4.778, 14.663], [3.913, 1.186, 6.708], [9.143, 7.564, 11.251], [6.276, 4.167, 9.745], [7.948, 6.982, 12.199], [2.407, 7.729, 12.163], [9.46, 9.825, 6.489], [7.067, 5.285, 10.621], [7.665, 1.368, 8.321], [1.809, 9.397, 6.231], [8.343, 7.848, 9.824], [6.841, 5.403, 7.213], [6.835, 9.361, 8.24], [9.635, 8.972, 11.927], [0.896, 2.675, 10.18], [6.793, 7.977, 9.095], [0.389, 10.054, 5.705], [3.007, 0.001, 5.998], [5.932, 10.139, 12.896], [3.948, 2.685, 5.989], [3.16, 4.638, 9.335], [1.074, 7.456, 8.434], [0.328, 6.162, 5.668], [9.141, 1.09, 8.995], [9.542, 6.713, 6.546], [4.601, 9.29, 12.535], [3.537, 4.511, 7.762], [4.497, 1.293, 10.294], [5.73, 1.242, 12.686], [1.147, 7.898, 9.935], [3.166, 1.264, 8.153], [1.465, 8.93, 7.793], [0.508, 3.239, 11.61], [5.541, 6.12, 12.682], [2.218, 7.992, 5.469], [2.159, 10.188, 13.043], [5.095, 2.192, 11.504], [8.254, 5.712, 6.433], [1.697, 1.262, 10.335], [6.946, 0.243, 7.37], [3.029, 9.294, 12.037], [9.777, 8.908, 24.128], [2.774, 2.411, 22.559], [8.023, 4.815, 24.554], [8.026, 1.001, 23.039], [9.772, 2.413, 22.556], [4.524, 1.001, 23.042], [4.459, 5.518, 19.054], [8.025, 6.534, 20.886], [2.774, 7.659, 22.542], [1.025, 10.053, 24.56], [2.079, 1.706, 18.63], [8.028, 10.057, 24.56], [9.776, 5.132, 22.74], [6.276, 8.91, 24.132], [6.274, 10.386, 22.75], [1.027, 6.247, 23.022], [8.172, 3.724, 20.362], [2.476, 9.385, 18.664], [4.522, 10.056, 24.565], [0.998, 1.184, 20.896], [9.78, 7.659, 22.54], [2.776, 3.664, 24.14], [6.275, 3.668, 24.135], [8.023, 2.371, 24.511], [2.603, 2.526, 20.448], [9.774, 3.665, 24.138], [9.777, 10.386, 22.744], [7.873, 9.006, 20.337], [8.143, 10.39, 18.921], [7.765, 5.329, 19.178], [4.527, 2.369, 24.516], [4.541, 6.526, 20.923], [6.172, 7.925, 20.516], [1.026, 1.0, 23.038], [9.814, 2.565, 20.374], [0.988, 6.48, 20.836], [1.025, 7.611, 24.498], [9.806, 7.771, 20.351], [1.026, 4.809, 24.556], [1.023, 2.859, 17.005], [8.156, 5.061, 17.277], [2.811, 6.758, 18.941], [6.275, 5.132, 22.734], [8.028, 7.617, 24.493], [6.271, 2.412, 22.555], [2.777, 5.129, 22.742], [2.828, 8.137, 20.348], [8.026, 6.25, 23.02], [4.246, 5.194, 17.119], [4.527, 4.814, 24.556], [0.984, 9.032, 20.734], [2.775, 8.908, 24.13], [6.693, 1.34, 18.736], [6.287, 8.548, 15.896], [1.021, 2.366, 24.512], [6.231, 6.742, 18.863], [10.401, 3.644, 18.696], [4.514, 8.828, 16.436], [6.277, 7.662, 22.541], [10.193, 3.934, 15.861], [0.944, 3.79, 20.855], [2.965, 4.232, 19.52], [8.091, 1.204, 20.91], [9.782, 6.216, 18.966], [4.529, 7.616, 24.493], [4.63, 9.104, 20.29], [6.442, 2.425, 20.379], [2.775, 10.384, 22.746], [5.933, 4.157, 19.432], [4.496, 1.733, 20.712], [4.526, 6.248, 23.021], [0.91, 10.411, 19.207], [2.701, 3.315, 15.957], [4.379, 0.522, 17.755], [9.882, 9.121, 18.764], [10.006, 5.535, 16.855], [7.072, 4.361, 14.107], [0.065, 9.676, 14.636], [10.384, 6.976, 15.931], [1.289, 5.196, 17.534], [1.094, 5.121, 19.434], [7.723, 2.752, 16.075], [6.419, 9.835, 14.406], [7.36, 9.55, 17.283], [2.124, 2.317, 13.448], [6.269, 6.727, 15.131], [9.715, 1.185, 18.807], [8.612, 3.47, 12.286], [0.635, 1.192, 16.094], [2.589, 7.148, 16.36]]}, "structure_after_r2SCAN": {"cell_angstrom": [10.5, 10.5, 30.0], "elements": "O O Si O Si O Si O O O O Si O Si O O Si O O O O O O Si O O O O Si O O O Si Si Si O O Si O O Si O Si O O Si Si O O Si O Si Si O Si Si O O O O O O O O O O O Si O O Si Si Hf O O Hf O Hf Hf O O O O O O Hf O Hf O O O O O Hf Hf O Hf Hf O O Hf Hf O O Hf Hf Hf O O Hf O Hf O O O O O O Hf Hf O O O Hf O Hf O O O O O O O O O O O O Hf O O O Hf Hf O Ba O Ti O Ba O O Ti Ba O O Ba O O Ba O Ba", "tags": "111000110001001010101111110011110111101001001100010100001011100110110101222222112212222211212222122111211211212111222212121211211121111121121121111111111111111111", "positions_angstrom": [[6.459, 2.844, 10.738], [2.467, 5.765, 10.345], [1.488, 6.828, 11.098], [10.055, 2.446, 9.231], [4.059, 4.326, 6.281], [10.076, 6.903, 8.073], [5.405, 5.563, 13.908], [8.948, 0.904, 13.078], [9.13, 8.247, 6.194], [6.52, 6.773, 8.036], [8.006, 0.011, 6.126], [6.422, 6.61, 11.428], [5.602, 4.932, 6.215], [1.937, 6.441, 5.973], [3.002, 9.703, 10.446], [5.473, 0.71, 6.864], [3.594, 4.072, 15.55], [7.048, 4.171, 8.268], [4.538, 2.83, 15.79], [9.766, 10.467, 7.979], [8.895, 0.485, 10.446], [5.823, 7.702, 10.357], [7.054, 9.805, 11.95], [3.115, 0.699, 9.736], [4.708, 4.524, 9.819], [10.372, 6.536, 11.532], [3.003, 5.303, 5.435], [2.064, 6.485, 7.598], [8.576, 10.399, 11.898], [3.962, 3.097, 11.95], [1.934, 3.594, 9.314], [3.893, 4.943, 14.182], [3.913, 1.186, 6.708], [9.059, 7.592, 11.306], [6.276, 4.146, 9.755], [7.832, 6.975, 12.206], [2.347, 7.664, 12.19], [9.46, 9.825, 6.489], [7.02, 5.32, 10.602], [7.665, 1.368, 8.321], [1.809, 9.397, 6.231], [8.319, 7.847, 9.849], [6.841, 5.403, 7.213], [6.835, 9.361, 8.24], [9.5, 9.004, 11.998], [0.886, 2.714, 10.154], [6.793, 7.977, 9.095], [0.389, 10.054, 5.705], [3.007, 0.001, 5.998], [5.83, 10.115, 12.988], [3.948, 2.685, 5.989], [3.153, 4.631, 9.334], [1.074, 7.456, 8.434], [0.328, 6.162, 5.668], [9.141, 1.09, 8.995], [9.542, 6.713, 6.546], [4.489, 9.289, 12.576], [3.537, 4.511, 7.762], [4.564, 1.18, 10.278], [5.597, 1.227, 12.773], [1.128, 7.873, 9.944], [3.166, 1.264, 8.153], [1.465, 8.93, 7.793], [0.487, 3.298, 11.574], [5.26, 6.27, 12.439], [2.218, 7.992, 5.469], [2.003, 10.072, 13.055], [5.116, 2.144, 11.482], [8.254, 5.712, 6.433], [1.751, 1.336, 10.372], [6.946, 0.243, 7.37], [2.935, 9.251, 12.05], [9.216, 9.469, 23.513], [2.212, 2.972, 21.944], [7.461, 5.376, 23.94], [7.465, 1.562, 22.425], [9.21, 2.974, 21.942], [3.963, 1.562, 22.428], [3.866, 6.084, 18.425], [7.425, 7.062, 20.237], [2.213, 8.22, 21.928], [0.464, 10.614, 23.945], [1.636, 2.299, 18.081], [7.467, 10.618, 23.946], [9.214, 5.692, 22.125], [5.715, 9.471, 23.517], [5.713, 10.946, 22.136], [0.466, 6.807, 22.408], [7.623, 4.271, 19.782], [1.914, 9.923, 18.087], [3.961, 10.617, 23.951], [0.436, 1.736, 20.244], [9.219, 8.22, 21.925], [2.215, 4.225, 23.526], [5.714, 4.228, 23.521], [7.462, 2.932, 23.897], [2.067, 3.085, 19.88], [9.212, 4.226, 23.524], [9.216, 10.946, 22.129], [7.4, 9.546, 20.02], [7.539, 10.948, 18.612], [7.212, 5.836, 18.594], [3.965, 2.93, 23.901], [4.058, 7.07, 20.272], [5.638, 8.488, 19.848], [0.464, 1.561, 22.424], [9.262, 3.112, 19.811], [0.478, 7.054, 20.214], [0.464, 8.171, 23.884], [9.252, 8.333, 19.733], [0.464, 5.37, 23.941], [0.451, 3.177, 16.564], [7.646, 5.407, 16.732], [2.237, 7.287, 18.249], [5.714, 5.693, 22.12], [7.467, 8.178, 23.879], [5.709, 2.973, 21.941], [2.216, 5.69, 22.127], [2.206, 8.665, 19.687], [7.465, 6.811, 22.406], [3.656, 5.273, 16.638], [3.966, 5.374, 23.942], [0.361, 9.579, 20.027], [2.214, 9.468, 23.516], [6.174, 1.984, 18.165], [5.716, 8.468, 16.002], [0.46, 2.927, 23.898], [5.689, 7.293, 18.078], [9.86, 4.166, 18.103], [3.9, 8.883, 16.025], [5.716, 8.223, 21.927], [9.606, 4.119, 15.305], [0.371, 4.366, 20.258], [2.442, 4.85, 19.101], [7.492, 1.757, 20.333], [9.266, 6.73, 18.354], [3.968, 8.177, 23.879], [4.058, 9.624, 19.7], [5.849, 3.035, 19.798], [2.214, 10.945, 22.132], [5.378, 4.758, 18.881], [3.944, 2.266, 20.133], [3.964, 6.809, 22.406], [0.329, 11.003, 18.416], [2.048, 3.555, 15.408], [3.944, 0.736, 17.331], [9.191, 9.698, 18.126], [9.474, 5.795, 16.297], [6.548, 4.448, 13.895], [-0.342, 9.787, 14.659], [9.822, 7.172, 15.287], [0.792, 5.545, 16.908], [0.571, 5.66, 18.842], [7.09, 2.924, 15.808], [6.268, 9.743, 14.505], [6.304, 9.841, 17.468], [2.14, 2.151, 13.198], [5.624, 6.763, 14.969], [9.065, 1.786, 18.257], [8.733, 3.966, 12.515], [0.182, 1.257, 16.207], [2.252, 7.101, 15.27]]}, "run_times": ["melt and quench of 2 cells with the learned potential PET-MAD, 64 runs (162 atoms): 2,388 to 5,431 s each on 4 vCPUs (AMD EPYC, Intel Xeon).", "r²SCAN relaxation, 127 runs (162 atoms): 102 to 823 s each on 16 vCPUs (AMD EPYC, Intel Xeon).", "HSE06 single point, 4 runs (162 atoms): 502 to 1,070 s each on 16 vCPUs (AMD EPYC, Intel Xeon)."]}